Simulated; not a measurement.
{"film": "amorphous In–Zn oxide (In:Zn = 1:1)", "defect": "one added H", "method": "Plane-wave PAW DFT in VASP 6.6.1, with the potentials In_d, Ga_d_GW, Zn, O and H, at 450 eV, in a periodic amorphous cell of about 72 metal atoms, made self-consistent at the one k-point (¼, ¼, ¼). Each run begins with a rough one in PBEsol, which in a charged cell gives a BRMIX warning, as it starts from neutral atoms. Every run is a single point at a structure that r²SCAN relaxed in our DFT code, in a cell that a learned potential had quenched. A defect's structure is a minimum from a search about one site. It needn't be the lowest there, nor its charge the stable one. The cell has one defect for about 100 O, and a uniform background cancels any charge. Its O are matched to the perfect film's by the least movement, which also names any vacant site, and a distance from the defect is from the nearest of that site and its H. r²SCAN and LAK are meta-GGAs, and HSE06 is a screened hybrid. A quadrupole coupling, as NMR sees it, is C_Q = eQV_zz/h, where V_zz is the largest principal value in size of the electric field gradient at the nucleus, with the atoms at rest and no spin. η is that tensor's asymmetry, from 0 to 1, and near 1 the sign of C_Q means little. Q is 2.85783 for ²H, −25.58 for ¹⁷O, 772 for ¹¹⁵In, 107 for ⁷¹Ga and 122 for ⁶⁷Zn, in mb (Pyykkö, Mol. Phys. 116, 1328, 2018), the last good to 8%. The cores are frozen, so their polarisation is left out. The atoms described are any H, any hydroxyl's O, the nearest metal to any H on metal and, where electrons are trapped, the nearby metal or pair of metals whose spheres gain most s electrons in r²SCAN. Beside an H, those must also match the metals that hold the electrons in our DFT code. If that leaves no O or no metal, the most changed one is added, which is that within 4 Å whose 1s level the defect moves most, up or down. In, Ga and Zn count as bonded to O within 2.65, 2.35 and 2.5 Å, and to H within 2.45, 2.2 and 2.25, and H to O within 1.3.", "film's_making": "The film is modelled by 7 cubic, periodic and stoichiometric cells of 162 atoms, with no surface and no hydrogen of their own. A learned potential cooled each from a melt, at 10 K/ps from 1,900 to 700 K, at no pressure. 5 more of this film's cells were dropped for beginning to crystallise. r²SCAN relaxed the cells to zero pressure, though a cube keeps a shear stress of about 1 GPa, and aged them: it put a vacancy (neutral, and +2) or a proton at each O, or a hydride beside each metal atom, relaxed, undid that and relaxed again, and kept any form that was over 0.04 eV lower with no O–O or metal–metal bond. A wider search can still find lower ones. A sputtered or ALD film isn't made so, and its structure may differ.", "known_errors": "Against PySCF's r²SCAN with all electrons in 11 small molecules, the gradients at In, Ga and Zn were on average 10 to 12% too small with the usual potentials, and 2 to 4% with semicore ones, which free the next s and p shells. With either they were about 4% too small at O, and 3% too large at H. In four cells of amorphous InGaZnO₄, semicore potentials raised In's by 10%, Ga's by 9% and Zn's by 4%. No value here is corrected for that. In five defects' cells with the usual potentials, a cutoff of 600 eV or four k-points moved an element's in r²SCAN by under 1% on average. No larger cell was tried, and no second code has repeated a film.", "lab_check": "Against seven measured couplings of Zn, Ga and O in crystalline oxides and hydroxides, r²SCAN's median miss was 20%, which misses our bar of 15%, LAK's 20% and HSE06's 18%. r²SCAN's were 20 to 26% too small at three Ga, 43% at the one Zn, and up to 17% too large at three O. With semicore potentials, which we tried afterwards, its median miss was 18%. We found none at In or H, or in a film.", "series": "Quadrupole couplings: added H atoms in amorphous In–Zn oxide (In:Zn = 1:1)", "cell": {"name": "cell 1, site 97", "atoms_with_no_defect": "In36 Zn36 O90", "side_Å": 12.82, "film's_density_g/cm³": 6.32}, "charge": "+1", "hydrogen_is": "a hydroxyl", "atoms_within_4_Å_of_the_defect_or_described_below,_by_their_numbers_in_this_cell,_xyz_in_Å": "H 162: 0.00 0.00 0.00; O 146: -0.51 -0.42 -0.71; O 78: -0.93 2.23 0.09; In 16: -2.29 0.79 -0.64; In 9: -0.45 -2.55 -0.45; O 112: 1.14 -2.27 1.07; O 118: 1.02 0.74 2.51; O 139: 1.62 1.39 -1.93; In 13: 1.48 -0.59 -2.44; O 97: -2.10 0.54 2.17; In 34: -0.73 2.16 2.18; Zn 38: 1.26 -1.16 2.74; In 15: 0.64 3.08 -1.03; O 85: 1.22 -2.57 -1.76; O 81: -1.68 -2.82 1.32; O 135: 3.44 -0.51 0.69; In 2: 2.88 1.33 1.69; O 117: 2.18 2.86 0.47; In 21: -1.93 -1.38 2.88; In 31: 2.82 -2.59 -0.15; O 130: -0.13 -0.88 -3.82; O 143: -2.59 1.11 -2.74", "about_this_form": ["The film doesn't go back once this defect is undone, so its changes include a lasting rearrangement."], "nuclei": [{"nucleus": "²H of atom 162", "is": "a hydroxyl's H", "neighbours_(and_how_many_O_each_metal_has)": "nearest O at 0.970 and 2.42 Å; its O has In at 2.15 Å (6 O), In at 2.16 Å (5 O), In at 2.64 Å (6 O)", "C_Q_MHz": {"r²SCAN": 0.289, "LAK": 0.29, "HSE06": 0.291}, "η": {"r²SCAN": 0.05, "LAK": 0.05, "HSE06": 0.04}}, {"nucleus": "¹⁷O of atom 146", "is": "a hydroxyl's O", "neighbours_(and_how_many_O_each_metal_has)": "In at 2.15 Å (6 O), In at 2.16 Å (5 O), In at 2.64 Å (6 O); H at 0.970 Å", "from_the_defect_Å": 0.97, "in_the_perfect_film": "In at 2.02 Å (5 O), In at 2.06 Å (6 O), In at 2.16 Å (5 O)", "moved_from_there_Å": 0.24, "in_the_perfect_film_in_r²SCAN": {"C_Q_MHz": 5.3, "η": 0.63}, "C_Q_MHz": {"r²SCAN": -6.3, "LAK": -6.63, "HSE06": -6.24}, "η": {"r²SCAN": 0.59, "LAK": 0.5, "HSE06": 0.64}}, {"nucleus": "¹¹⁵In of atom 31", "is": "the most changed metal within 4 Å", "neighbours": "O at 2.10, 2.16, 2.17, 2.18, 2.28 and 2.32 Å; nearest metal Zn at 3.10 Å", "from_the_defect_Å": 3.83, "in_the_perfect_film": "O at 2.09, 2.12, 2.17, 2.20, 2.23 and 2.35 Å; nearest metal Zn at 3.07 Å", "moved_from_there_Å": 0.12, "in_the_perfect_film_in_r²SCAN": {"C_Q_MHz": -139, "η": 0.47}, "C_Q_MHz": {"r²SCAN": 55, "LAK": 56, "HSE06": 57}, "η": {"r²SCAN": 0.34, "LAK": 0.37, "HSE06": 0.34}}], "other_atoms_within_4_Å": {"columns": "the atom (and its neighbours), its distance from the defect in Å, C_Q in MHz in the perfect film in r²SCAN, the same here in r²SCAN, LAK and HSE06, and η here in r²SCAN", "rows": ["O 78 (In3, was In3Zn) 2.42 2.92 4.48 4.12 4.73 0.18", "In 16 (5 O) 2.51 -296 234 232 247 0.48", "In 9 (6 O) 2.63 149 98 99 106 0.51", "O 112 (In3Zn) 2.76 1.84 1.58 1.40 1.73 0.57", "O 118 (In2Zn2) 2.81 -2.32 -2.08 -1.94 -2.15 0.74", "O 139 (In3) 2.88 4.18 4.79 4.38 5.14 0.51", "In 13 (6 O, was 5 O) 2.91 -216 -239 -238 -252 0.48", "O 97 (In2Zn) 3.06 3.47 -2.72 -2.49 -2.96 0.80", "In 34 (6 O) 3.15 179 237 235 246 0.45", "Zn 38 (4 O) 3.23 -18.1 -14.7 -14.9 -15.2 0.69", "In 15 (6 O) 3.31 -92 -87 -86 -93 0.98", "O 85 (In3Zn) 3.35 -1.87 1.82 1.76 1.87 0.65", "O 81 (In3Zn) 3.54 1.80 -1.81 -1.65 -2.00 0.92", "O 135 (In4) 3.55 2.76 2.63 2.50 2.76 0.92", "In 2 (5 O) 3.59 -229 -207 -206 -218 0.28", "O 117 (In3Zn) 3.63 -2.78 -2.77 -2.62 -2.91 0.71", "In 21 (5 O) 3.73 185 174 172 182 0.76", "O 130 (In2Zn2) 3.92 -1.52 1.66 1.49 1.79 0.45", "O 143 (In2Zn2) 3.93 1.22 -1.52 -1.41 -1.60 0.90"]}, "run_times": ["r²SCAN ground state, with core levels and field gradients, in VASP, 2 runs (162 to 163 atoms): 546 to 642 s each on 16 vCPUs (Intel Xeon).", "LAK ground state, with core levels and field gradients, in VASP (163 atoms): 884 s on 16 vCPUs (AMD EPYC).", "HSE06 ground state, with core levels and field gradients, in VASP (163 atoms): 3,690 s on 16 vCPUs (AMD EPYC)."]}